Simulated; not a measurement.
{"formula": "K2MnF5", "space_group": "C2/c", "property": "effective masses", "method": {"name": "r²SCAN+U without spin–orbit coupling or phonons, as the bare bands' conductivity masses, averaged over each edge's carriers at 300 K", "program": "The DFT code and BoltzTraP2 26.3.1"}, "notes": ["A carrier's mass is the harmonic mean over directions.", "The distance to the next band is the least at one k-point, among the states within 0.1 eV of the edge.", "The moments are held in their order, which a real crystal may have lost at 300 K. Another order, even of nearly the same energy, can halve or double a heavy mass.", "Values are capped at 50 mₑ. A heavier mass is only rough, and the interpolation's noise can make it far too light.", "These masses can depend strongly on the U, and with the same U two codes differed by a quarter in one of our tests. Real carriers in such a crystal may hop as small polarons, which are left out.", "Coordinates of k are in the reciprocal axes of the conventional cell.", "The remaining notes are on the crystal's structure and ground state.", "In our tests on five chlorides and bromides, the gap in r²SCAN with a U was up to 1.5 eV too narrow. We have tested no fluoride, whose gap may be several eV too narrow.", "r²SCAN+U can choose the wrong magnetic order, or give one to a crystal that really has none."], "caution": "Some of these results are doubtful; see the notes after them.", "values": {"electron_mass_mₑ": 12, "electron_masses_by_direction_mₑ": {"along b": 5.2, "along a": 16, "normal to the ab plane": "over 50"}, "electron_density_of_states_mass_mₑ": 11, "effective_density_of_conduction_states_at_300_K_per_cm3": 9.1e+20, "conduction_bottom_at": "zone-boundary point k = (0.5, 0.5, 0)", "distance_to_the_next_conduction_band_of_its_spin_eV": 1.98, "hole_mass_mₑ": 5.2, "hole_masses_by_direction_mₑ": {"along c": 1.8, "along b": "over 50", "normal to the bc plane": "over 50"}, "hole_density_of_states_mass_mₑ": 10, "effective_density_of_valence_states_at_300_K_per_cm3": 8e+20, "valence_top_at": "zone-boundary point k = (0.5, 0.5, −0.5)", "distance_to_the_next_valence_band_of_its_spin_eV": 1.49}, "structure": {"cell": {"a": 11.673, "b": 5.738, "c": 8.243, "beta": 110.03}, "sites": [["K", "8f", 0.1638, 0.4608, 0.3318], ["Mn", "4a", 0, 0, 0], ["F", "4e", 0, 0.102, 0.25], ["F", "8f", 0.1177, 0.2333, 0.589], ["F", "8f", 0.1253, 0.2131, 0.0316]], "relaxed_in": "r²SCAN+U (U = 1.7 eV on Mn)", "starting_structure": "a calculated one from the Alexandria database"}, "ground_state": {"method": "r²SCAN+U", "program": "dft", "energy_above_hull_meV_per_atom": 0, "magnetic_order": "antiferromagnetic"}, "notes_on_the_results": {"notes": ["Electrons, whose edge lies at the zone-boundary point k = (0.5, 0.5, 0): 5.16 mₑ along b, 15.8 along a and 4300 normal to the ab plane, with a harmonic mean of 11.7. Their density-of-states mass, with all bands and valleys, is 11.0 mₑ. At the edge's own wavevector, the next band of its spin lies 2.11 eV higher. Among the states within 0.1 eV of the edge, that vertical distance falls to about 1.98 eV.", "Holes, whose edge lies at the zone-boundary point k = (0.5, 0.5, −0.5): 1.81 mₑ along c, 62 along b and 100 normal to the bc plane, with a harmonic mean of 5.19. Their density-of-states mass, with all bands and valleys, is 10.1 mₑ. At the edge's own wavevector, the next band of its spin lies 1.60 eV lower. Among the states within 0.1 eV of the edge, that vertical distance falls to about 1.49 eV.", "The gap of these bands, 2.22 eV, is well under HSE06's, 4.04, but HSE06 can overstate the gaps of such compounds, so either may be the nearer."], "on_the_method": {"known_error": "We have no test on magnets or on bands as narrow as its electrons' and holes', whose masses depend strongly on the functional and the U, and whose real carriers often hop as small polarons."}}, "run_times": {"this_property": ["r²SCAN+U single point with band energies, 4 runs (16 atoms, 192 k-points, spin-polarised): from 25 s (bands at 291 k-points) to 70 s (bands at 320 k-points) on 16 vCPUs, summing to 2.9 min.", "BoltzTraP2, band interpolation and Boltzmann transport (16 atoms, 4 bands, 377 irreducible k-points): 3 s on 4 vCPUs (AMD EPYC).", "Together these used 47 vCPU-minutes."]}}